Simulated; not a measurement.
{"formula": "BeCdSn2As4", "space_group": "I-4", "property": "point defect", "of": {"defect": "Cd vacancy"}, "method": {"name": "DD-RSH-CAM supercell at one k-point, with the atoms held where r²SCAN+rVV10 left them after a search in PBEsol, and corrected for its size", "program": "VASP 6.6.1, with our DFT code for the band gap and the permittivities, and pydefect 0.10.1 for the correction"}, "notes": ["Those differ slightly, which adds to the error of any difference between the runs, and can by itself fail a check.", "The remaining notes are on the crystal's structure and ground state.", "With spin–orbit coupling a gap in r²SCAN+rVV10 is usually too narrow, so it needn't be nearer the real one than the gap without."], "caution": "Some of these results are doubtful; see the notes after them.", "structure": {"cell": {"a": 5.817, "c": 11.733}, "sites": [["Be", "2a", 0, 0, 0], ["Cd", "2c", 0, 0.5, 0.25], ["Sn", "2b", 0, 0, 0.5], ["Sn", "2d", 0, 0.5, 0.75], ["As", "8g", 0.2238, 0.2248, 0.8854]], "relaxed_in": "r²SCAN+rVV10", "starting_structure": "a calculated one from the Open Quantum Materials Database"}, "values": {"host_band_gap_eV": 0.86, "further_charges_may_be_stable": true}, "ground_state": {"method": "r²SCAN+rVV10", "program": "our DFT code", "energy_above_hull_meV_per_atom": 22, "magnetic_order": "none"}, "notes_on_the_results": {"notes": ["Charges from +2 to −2 were calculated, in a supercell of 48 atoms whose images lie 10.9 Å apart. There, at one mean-value k-point, away from Γ, VASP relaxed 19 defect structures with PBEsol, and then, with r²SCAN+rVV10, the best at each charge that the defect held. A relaxation stops, often at its first step in the second functional, once it is predicted to gain under 4 meV more in the first or 8 meV in the second, and that gain is counted. One that runs out of steps may have up to 50 meV left. The size correction (after Kumagai and Oba) uses a static permittivity of 13.9 to 14.1 by axis, from our DFT code's perturbation theory with r²SCAN. That functional gives this crystal a direct gap of only 0.51 eV, so the permittivity is a rough one, from a coarse k-mesh that avoids the points of high symmetry.", "VASP then ran DD-RSH-CAM on five of the defect's structures and on the perfect cell, with the atoms held. Those are the states that were stable in r²SCAN or might become so, and the hybrid hasn't tested any other charge. The valence-band top is the perfect cell's highest level, moved by r²SCAN's step from its k-point to the true top, and the gap of 0.9 eV is DD-RSH-CAM's by our DFT code. These values leave out spin–orbit coupling, which narrows the ground state's gap by 0.10 eV. DD-RSH-CAM's share of exact exchange falls from 100% at short range to 8% at long range, which is the inverse of the crystal's electronic permittivity, and is half way between at 0.4 Å.", "A charge of +2 isn't counted, since its last carriers may belong to the host, and stay near the defect only in so small a cell. But it may be a real state of the defect.", "As the Fermi level rises through the gap, the defect's charge seems to go from +2 to +1, then 0, then −2. (+2/+1) isn't settled, and came out 0.04 eV above the valence-band top and 0.82 eV below the conduction-band bottom. (+1/0) lies 0.27 eV above the valence-band top and 0.60 eV below the conduction-band bottom. (0/−2) lies 0.38 eV above the valence-band top and 0.48 eV below the conduction-band bottom. It takes more than one electron at once, but there the charge −1 lies 0.00 eV higher, so near that a negative U isn't shown.", "Counting from the valence-band top, the study from r²SCAN+rVV10's energies, in HSE06's gap of 0.8 eV, has (+1/0) at 0.18 eV; (0/−2) at 0.23 eV. That puts (+1/0) 0.65 eV and (0/−2) 0.61 eV below HSE06's conduction-band bottom.", "At a charge of −2, its 4 nearest As (at first 2.61 Å away) move about 0.3 Å inwards. At a charge of 0, one As atom nearby moves 2.4 Å, into the empty site, and then has 3 As at 2.53 to 2.59 Å. At a charge of +1, with one unpaired electron and 41% of the atoms' spin on two Sn, one As atom nearby moves 2.5 Å, into the empty site, and then has 3 As at 2.52 to 2.54 Å. At a charge of +2, one As atom nearby moves 2.5 Å, into the empty site, and then has 3 As at 2.50 to 2.53 Å.", "At a charge of 0 or above, the vacancy's holes can bond the anions around it in many ways. So further starting structures brought those anions together, or moved one towards the empty site. The most promising new structures, if any, were also relaxed in r²SCAN+rVV10, and count where it finds them clearly lower. A still lower one isn't ruled out. That near the valence-band top, and at so high a charge, (+2/+1) may not lie in the gap at all, given the error of the correction for the cell's size.", "At a charge of 0, +1 and +2 it has in effect become As on Cd's site beside a vacancy of As. No barrier to that change was calculated, so a plain vacancy may persist, with other levels. Only the nearest neighbours are listed, so longer bonds may be left out.", "The remaining notes are on the crystal's structure and ground state.", "In r²SCAN+rVV10, a gap as narrow as this crystal's is often half the real one, or less."], "on_the_method": {"known_error": "This sort of defect wasn't checked systematically, but donors' levels deeper than 0.1 eV were 0.4 eV from measured ones on average, and anion vacancies' 0.2 eV."}}, "run_times": {"this_property": ["Our DFT code, r²SCAN DFPT permittivity and Born charges with their ground state (8 atoms, 200 k-points, further k-points of its own for the field's response): 1.8 min on 16 vCPUs (AMD EPYC).", "Our DFT code, RPA@r²SCAN dielectric matrix at one q-point with its ground state (8 atoms, 4 k-points, 828 empty bands, 150 eV screening cutoff): 13 s on 16 vCPUs (AMD EPYC).", "Our DFT code, DD-RSH-CAM single point (8 atoms, 75 k-points): 44 s on 16 vCPUs (AMD EPYC).", "Our DFT code, DD-RSH-CAM's screened stand-in single point with band energies (8 atoms, 75 k-points, bands at 1 k-point): 43 s on 16 vCPUs (AMD EPYC).", "Our DFT code, r²SCAN single point, 2 runs (8 atoms): 9 s (4×4×4 k-mesh) and 15 s (200 k-points) on 4 vCPUs (AMD EPYC).", "Our DFT code, r²SCAN single point with band energies, 2 runs (8 atoms, 128 k-points): 10 s (bands at 3 k-points) and 24 s (bands at 97 k-points) on 4 vCPUs (AMD EPYC).", "Our DFT code, HSE06 single point with band energies (8 atoms, 75 k-points, bands at 1 k-point): 44 s on 16 vCPUs (AMD EPYC).", "Our DFT code, r²SCAN single point with band energies (8 atoms, 5×5×5 k-mesh, bands at 4 k-points): 15 s on 4 vCPUs (AMD EPYC).", "Our DFT code, r²SCAN DFPT permittivity and Born charges with their ground state (8 atoms, 4×4×4 k-mesh): 3.2 min on 16 vCPUs (AMD EPYC).", "Our DFT code, r²SCAN DFPT Γ-point phonons with their ground state (8 atoms, 4×4×4 k-mesh): 11 min on 16 vCPUs (AMD EPYC).", "pydefect, finite-size charge corrections, 21 runs: 2 to 4 s each on 4 vCPUs, summing to 54 s.", "Its runs, timed or not, include those on the perfect crystal, and the semilocal search for the defect's structures."]}}